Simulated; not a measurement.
{"formula": "TiVN2", "space_group": "P4/mmm", "property": "dilute substitutional solute", "of": {"solute": "Bi"}, "method": {"name": "r²SCAN supercell, relaxed in a fixed cell and corrected for its strain", "program": "dft", "known_error": "In pure non-magnetic metals, plain r²SCAN missed 22 measured heats of solution by 0.13 eV on average and up to 0.5, 32 changes of volume by 0.6 Å³ and up to 3.8, with transition metals' the worst, and 18 bindings with a vacancy by 0.07 eV and up to 0.2, and all three heats at saturation were 0.3 to 0.7 eV too high; no compound was checked; no magnet was checked in this functional."}, "notes": ["Those differ slightly, which adds to the error of any difference between the runs, and can by itself fail a check.", "One atom of Bi took the place of one of V or Ti or N in an antiferromagnetic supercell of 96 atoms that repeats every 10.3 Å, and the atoms were relaxed in the fixed cell. Each of four unlike sites was calculated.", "No site between the atoms was calculated. Each relaxation kept its starting symmetry, so a lower form with less would have been missed. Zero-point motion and the entropy of vibrations are left out.", "An element's sites are numbered in the order in which the structure lists them.", "The remaining notes are on the crystal's structure and ground state.", "r²SCAN can give a metal moments that are too large, or that the real one lacks, and can choose the wrong order."], "caution": "The crystal's structure or ground state is in some doubt; see the notes after the results.", "values": {"replaces": "V", "heat_of_solution_from_its_element_eV": 6.6, "chemical_potential_of_the_replaced_atom_for_that_heat_from_its_element_eV": -1.68, "heat_of_solution_at_saturation_eV": 6.6, "change_of_volume_Å3_per_solute_atom": 15.1}, "structure": {"cell": {"a": 2.975, "c": 4.195}, "sites": [["Ti", "1a", 0, 0, 0], ["V", "1d", 0.5, 0.5, 0.5], ["N", "1b", 0, 0, 0.5], ["N", "1c", 0.5, 0.5, 0]], "relaxed_in": "r²SCAN", "starting_structure": "an ordered model of a disordered alloy, made by putting other elements into a structure from the Materials Project or the Crystallography Open Database and relaxing it with the learned potential PET-OMat"}, "ground_state": {"method": "r²SCAN", "program": "dft", "energy_above_hull_meV_per_atom": 25, "magnetic_order": "antiferromagnetic"}, "notes_on_the_results": {"notes": ["Its heat of solution on V is 6.60 eV, counted from rhombohedral Bi (space group R-3m). That is for the growth of the host that favours the solute most, with a chemical potential, counted from the element at 0 K, of −1.68 eV for V, in equilibrium with N₂ gas at 1000 K and 1 bar and solid TiN from the Materials Project. It would be 6.79 eV on Ti, 9.45 eV on N1 and 10.66 eV on N2, in the growth that favours each. So those differences aren't site preferences. In a growth in which the host is poorest in V, the Bi prefers the site of V to that of Ti by 0.19 eV. In a growth in which the host is poorest in Ti, the Bi prefers the site of V to that of Ti by 0.19 eV. In a growth in which the host is poorest in N, the Bi prefers the site of V to that of Ti by 0.19 eV. None of the compounds of Bi that were calculated would form first in that growth, so the heat at saturation is the same. The higher that is, the less dissolves. The host lies 25 meV per atom above its competing phases, which set the chemical potentials. Its own atoms' are on average that much higher, and one element's may be several times that, which would shift the heats.", "Relaxing moves the nearest atoms: 6 N by 0.17 Å outwards on average. By the cell's stress and the host's bulk modulus, each atom of Bi would swell the crystal by 15.1 Å³, or 163% of a mean atom's volume. For the fixed cell's strain, 0.15 eV has been taken off its energy there. For so large a misfit, larger cells changed the heats by up to 0.2 eV in our tests. The Bi itself has next to no moment. The cell has a net moment of 1.65 μB.", "The remaining notes are on the crystal's structure and ground state.", "In its magnetic order, a distortion strains the crystal by up to 0.3%, which is averaged out in the structure that is given."]}, "run_times": {"this_property": ["Choice of a supercell: 3 s on 16 vCPUs (AMD EPYC).", "r²SCAN single point, 5 runs (spin-polarised): from 13 s (8 atoms, 2,304 k-points) to 8.6 min (96 atoms, 192 k-points) on 16 vCPUs (AMD EPYC), summing to 15 min.", "r²SCAN relaxation in a fixed cell, 8 runs (96 atoms, 3×3×3 k-mesh, spin-polarised): from 2.1 min (6 steps) to 5.3 min (8 steps) on 16 vCPUs (AMD EPYC), summing to 27 min.", "r²SCAN single point, 2 runs (96 atoms, 192 k-points, spin-polarised): 1.8 to 2.3 h each on 16 vCPUs (AMD EPYC).", "Together these used 78 vCPU-hours.", "Its runs, timed or not, include those on the perfect crystal, but not any shared ones behind its elements' energies and its competing phases."]}}